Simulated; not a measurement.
{"formula": "TaNb5Te12", "space_group": "C2/m", "property": "Bader charges", "method": {"name": "r²SCAN+rVV10, with Bader's analysis of the density", "program": "our DFT code", "known_error": "In our tests on over 100 crystals, our DFT code's and VASP's mean charges of an element differed by 0.01 e in the median, and by about 0.3 e at most, in perchlorates, where our DFT code's match a calculation with all the electrons."}, "notes": ["A Bader charge is not an oxidation state: in a salt it's usually smaller, and in an alloy it also counts how the atoms share the space.", "Our own script averages the atoms' charges, and gives any maximum of the density on a bond between two like atoms of a non-metal or metalloid to those atoms.", "Electrons between the atoms, as in an electride, count as an atom's unless the density has a maximum there.", "The values leave out spin–orbit coupling."], "caution": "The crystal's structure or ground state is in some doubt; see the notes after the results.", "values": {"mean_charges_e": {"Ta": 1.32, "Nb": 1.22, "Te": -0.62}, "mean_basin_volumes_Å3": {"Ta": 15.7, "Nb": 15.5, "Te": 33.4}}, "structure": {"cell": {"a": 6.393, "b": 11.056, "c": 14.142, "beta": 98.7}, "sites": [["Ta", "2a", 0, 0, 0], ["Nb", "2d", 0, 0.5, 0.5], ["Nb", "4g", 0, 0.3333, 0], ["Nb", "4h", 0, 0.1666, 0.5], ["Te", "4i", 0.2104, 0, 0.6302], ["Te", "4i", 0.3751, 0, 0.1297], ["Te", "8j", 0.1226, 0.1659, 0.8702], ["Te", "8j", 0.2104, 0.3333, 0.6302]], "relaxed_in": "r²SCAN+rVV10", "starting_structure": "a calculated one from the Alexandria database"}, "ground_state": {"method": "r²SCAN+rVV10", "program": "our DFT code", "energy_above_hull_meV_per_atom": 36, "magnetic_order": "ferrimagnetic", "kind_of_order_is_decided_in_this_method": false}, "notes_on_the_results": {"notes": ["The remaining notes are on the crystal's structure and ground state.", "The magnetic order is undecided, since the lowest states are too close to rank with confidence. DFT often gives a metal weak moments that the real one lacks, so this one's may not be real."]}, "run_times": {"this_property": ["Our DFT code, r²SCAN+rVV10 single point with Bader charges (18 atoms, 192 k-points, spin-polarised): 2.6 min on 16 vCPUs (Intel Xeon)."]}}